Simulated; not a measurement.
{"formula": "InSe", "space_group": "P-6m2", "property": "barrier to an ion's migration", "of": {"ion": "Se", "charge": -2, "mechanism": "interstitial", "path": "the easiest"}, "method": {"name": "r²SCAN+rVV10 in a supercell, on paths from nudged elastic bands in the learned potential PET-MAD", "program": "The DFT code, with UPET 0.3.1 and ASE 3.30 for the paths", "known_error": "For insulators' own interstitials we have compared only four barriers with measurements, and plain r²SCAN was 0.2 to 0.4 eV too low for F in three fluorites, and 0.06 for Ag in AgBr."}, "caution": "Some of these results are doubtful; see the notes after them.", "values": {"barrier_eV": null}, "structure": {"cell": {"a": 4.019, "c": 16.836}, "sites": [["In", "2g", 0, 0, 0.0827], ["In", "2h", "1/3", "2/3", 0.4173], ["Se", "2g", 0, 0, 0.342], ["Se", "2i", "2/3", "1/3", 0.158]], "relaxed_in": "r²SCAN+rVV10", "starting_structure": "a calculated one from the Materials Project"}, "ground_state": {"method": "r²SCAN+rVV10", "program": "dft", "energy_above_hull_meV_per_atom": 0, "magnetic_order": "none"}, "notes_on_the_results": {"notes": ["No barrier is given, since with the charge of Se as a simple ion, the supercell of one of the interstitial's forms has no gap left, so either that isn't its charge or the supercell is too small.", "The search ran in the learned potential PET-MAD, in a supercell of 72 atoms that repeats every 12.1 Å, with the crystal's lattice held. The interstitial is made by adding Se²⁻, against a uniform background charge.", "As the potential relaxes it in this supercell, without DFT, the interstitial can rest in several forms. Form A is at (0.24, 0.07, 0.00), with 2 In at 2.53 Å, 2 more In at 3.46 Å and 2 Se at 3.51 Å (1 atom of In has moved 1.0 Å). Form B, which is 0.12 eV higher, is at (0.21, 0.42, 0.50), with 2 In at 2.51 Å and 2 Se at 3.46 Å. Form C, which is 0.14 eV higher, is at (0.05, 0.52, 0.50), with 2 In at 2.52 Å, 4 more In at 3.38 to 3.44 Å and 4 Se at 3.70 to 3.77 Å. In r²SCAN+rVV10, form A is the lowest, and form C is 0.07 eV higher and form B is 0.08 eV higher.", "Energies are counted from the interstitial's lowest form, and the potential's values, in the same supercell, are in brackets. Those values, all of the potential's other figures below and the lengths of the hops come from structures that the potential relaxed and DFT didn't. The interstitial's hop calculated in r²SCAN+rVV10 is one from form A to form A, of 3.22 Å along ⟨2 −1 0⟩, with its saddle at 1.02 eV (1.55).", "The potential's own energies, on structures that it relaxed and DFT didn't, give 1.55 eV in this supercell. Taken as they stand, DFT's give a path in the ab plane at 1.02 eV. That figure fails a check, so it may be far off, and doesn't count as a value.", "In the supercell the potential has 1.55 eV for the saddle that limits its own easiest path, and on the same structures, with no atom moved, a second potential, PET-OMat, has 1.44 eV.", "The remaining notes are on the crystal's structure and ground state.", "At its size, the gap in r²SCAN+rVV10 is typically 20 to 40% too narrow, by our tests, and can be under half the real one."]}, "run_times": {"this_property": ["The learned potential PET-MAD, relaxations and nudged elastic bands for an interstitial's hops, then single points of the smaller cell in PET-OMat (73 atoms, at least 7 paths, minima and saddles relaxed again with 217 atoms): 11 min on 16 vCPUs (AMD EPYC).", "The learned potential PET-MAD, finite-difference Hessian to precondition DFT's steps, 4 runs (73 atoms): 57 to 59 s each on 4 vCPUs (AMD EPYC), summing to 3.9 min.", "r²SCAN+rVV10 single point, 12 runs (73 atoms, 4 k-points, charged cell): 22 to 51 s each on 16 vCPUs (AMD EPYC), summing to 6.6 min.", "Together these used 5.0 vCPU-hours."]}}